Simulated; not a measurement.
{"formula": "MgTeO4", "space_group": "Pbcn", "property": "electric field gradients and quadrupole couplings", "method": {"name": "r²SCAN", "program": "dft", "known_error": "In our tests on 74 crystals, 83 quadrupole couplings of various elements lay typically 10% from the measured ones, and within 25% four times in five, though small ones can be far off."}, "notes": ["The gradients are for atoms at rest. Vzz is the tensor's principal value of largest size. A coupling is the size of eQVzz/h, for the isotope's tabulated quadrupole moment Q (Stone, IAEA, INDC(NDS)-0833, 2021). A site's number counts its element's sites in the structure's order.", "Spin–orbit coupling is left out, which can move the gradients at and beside Te. In our tests it moved some heavy elements' by next to nothing, and Bi's in Bi₂Se₃ by over half.", "The remaining notes are on the crystal's structure and ground state.", "The gap in r²SCAN is typically 20 to 30% too narrow, by our tests."], "caution": "Some of these results are doubtful; see the notes after them.", "values": {"sites": {"Mg": {"Vzz_1e21_V_per_m2": -0.64, "asymmetry": 0.96, "Vzz_axis": "towards a neighbouring O", "isotope": "25Mg", "quadrupole_coupling_size_MHz": 3.09, "highest_NQR_line_MHz": 0.824}, "Te": {"Vzz_1e21_V_per_m2": 9.06, "asymmetry": 0.94}, "O1": {"Vzz_1e21_V_per_m2": -12.3, "asymmetry": 0.66, "isotope": "17O", "quadrupole_coupling_size_MHz": 7.59, "highest_NQR_line_MHz": 2.12}, "O2": {"Vzz_1e21_V_per_m2": 13.6, "asymmetry": 0.28, "isotope": "17O", "quadrupole_coupling_size_MHz": 8.43, "highest_NQR_line_MHz": 2.49}}}, "structure": {"cell": {"a": 4.657, "b": 11.904, "c": 4.932}, "sites": [["Mg", "4c", 0, 0.174, 0.25], ["Te", "4c", 0, 0.4231, 0.25], ["O", "8d", 0.2277, 0.4515, 0.5764], ["O", "8d", 0.2301, 0.3153, 0.0922]], "relaxed_in": "r²SCAN", "starting_structure": "a guess, made by putting other elements into another crystal's structure, and relaxing or resizing it with learned potentials"}, "ground_state": {"method": "r²SCAN", "program": "dft", "energy_above_hull_meV_per_atom": 35, "magnetic_order": "none"}, "notes_on_the_results": {"notes": ["Where the asymmetry is near 1, Vzz's sign and axis say little.", "The remaining notes are on the crystal's structure and ground state.", "The crystal lies 35 meV per atom above another structure of this formula, one from the Materials Project in space group P2/c."]}, "run_times": {"this_property": ["r²SCAN single point with electric field gradients (24 atoms, 128 k-points): 27 s on 4 vCPUs (Intel Xeon)."]}}